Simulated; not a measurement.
{"material": "amorphous SiO₂/largely crystalline HfO₂ with an oxide layer of 50% Cs and 50% Te", "family": "dipole layers between amorphous silica and largely crystalline hafnia", "design": {"dopant": "Te", "codopant": "Cs", "share": 50}, "added_cations_1e14_per_cm2": {"Cs": 3.63, "Te": 3.63}, "method": "Learned potentials made this structure. NEP89 quenched the two films, and PET-MAD relaxed them, and then, with every mass set to 25 u, melted the middle of the stack at 5000 K, held it at 3200 K for 4.5 ps, cooled it to 1400 K in 9 ps and then to 100 K, and relaxed it. r²SCAN at 500 eV (PAW, Γ point, dipole correction) then relaxed it for up to 12 steps, towards 0.12 eV/Å. Atoms tagged 0 stayed where the potentials put them, and those tagged 2 moved as one body. The undoped stacks' and crystalline oxides' values were calculated beforehand in the DFT code, with the same PAW files. A threshold shift is the vacuum step of a blank, which is the same stack with a layer of HfO₂, less this stack's.", "check_against_measurements": "This method missed its check: for six elements, differences between mean shifts were 0.32 V off, where 0.25 was allowed and predicting no change gives 0.44. That supports a large change's direction, and not its size. The other quantities are unchecked. No measured shift was compared for Cs. No measured shift was compared for Te.", "limits": "There is no silicon channel, gate metal or fixed charge, and the layer was put at the interface by hand. The potentials have no explicit long-range electrostatics. PET-MAD's energies favour large dipoles more than r²SCAN's do, so it probably exaggerates differences between layers. The slab's free faces can set its gap. The melt's height is fixed by an assumed volume for each oxide, which the added thickness mostly repeats.", "note": "This is one small glass. Its step scatters from glass to glass by 0.6 to 1.2 V, depending on the layer, so only the mean of many is a prediction. A state's shares are as the DFT code divides it among the atoms, and another division would give other shares.", "zero_of_the_shifts": "The blank only adds HfO₂ to HfO₂, which should shift nothing, yet its vacuum step lies 0.26 ± 0.05 V from that of the stack with no layer, for an unknown cause. So the zero of these shifts is unsure by about that much, and those from the blank were mostly more negative than the measured ones.", "threshold_shift_of_all_cells_V": {"mean": -1.445, "standard_error": 0.093, "cells": 127, "mean_from_the_stack_with_no_layer": -1.183}, "r2SCAN": {"vacuum_step_hafnia_less_silica_eV": -0.097, "slab_gap_eV": 3.435, "highest_filled_state_shares": {"O": 0.93, "Si": 0.06, "Hf": 0.0, "Cs": 0.0, "Te": 0.0}, "lowest_empty_state_shares": {"O": 0.42, "Si": 0.0, "Hf": 0.03, "Cs": 0.07, "Te": 0.48}, "threshold_shift_V": -1.758, "largest_force_left_eV_per_angstrom": 0.086, "dopants": {"Cs": {"effective_coordination_number": 5.73, "oxygen_bond_angstrom": 3.147, "share_of_its_oxygens_on_Si": 0.35, "share_of_its_oxygens_on_Hf": 0.5}, "Te": {"effective_coordination_number": 3.39, "oxygen_bond_angstrom": 1.93, "share_of_its_oxygens_on_Si": 0.08, "share_of_its_oxygens_on_Hf": 0.69}}, "Si_O_Si_bridges": 47, "oxygens_on_one_Si": 2, "O_O_bonds": 0}, "structure_from_the_learned_potentials": {"cell_angstrom": [10.5, 10.5, 30.0], "elements": "O O O O O O O O O O Si O O Si O Si O Si Si Si O O Si O Si Si O O O O O O O O O Si Si Si Si O O O O Si Si Si Si O O O O O O Si O Si Si Si O Si Si O O O Si O O O O O O O Hf O O Hf O O O Hf Hf O Hf O Hf Hf Hf Hf O Hf O O Hf O O O Hf Hf Hf O O O O O O O O O O O O Hf Hf O Hf Hf O O O Hf O O Hf O O O O O Hf O O O O O O Hf O O Hf O O O O Hf Cs Cs O O Te Te O O O O Cs Cs Te O O O O Te", "tags": "000000101001100110010111001110000001011111110011010100101011101010111111111211222211112211212122112222211112221211221211111121212122122122112222111111111111111111", "positions_angstrom": [[5.554, 1.892, 6.06], [6.562, 4.452, 5.551], [10.26, 9.547, 7.497], [0.335, 1.472, 8.616], [4.855, 10.169, 7.424], [3.696, 0.195, 5.083], [9.668, 4.537, 11.463], [0.95, 10.071, 5.17], [1.505, 8.588, 12.151], [6.982, 8.707, 7.525], [5.445, 3.518, 6.354], [3.537, 7.484, 13.358], [4.671, 0.994, 11.34], [2.313, 3.588, 5.987], [0.058, 5.784, 7.762], [3.602, 6.927, 9.343], [2.364, 5.757, 11.892], [0.138, 5.9, 6.148], [1.889, 1.726, 8.219], [5.143, 7.797, 13.222], [4.656, 7.613, 8.329], [2.11, 6.923, 8.715], [2.602, 7.396, 12.027], [7.96, 3.73, 9.503], [2.177, 0.62, 5.543], [10.296, 10.442, 8.825], [7.133, 4.318, 11.91], [2.042, 0.694, 11.745], [8.752, 2.12, 11.434], [8.821, 9.131, 5.466], [3.919, 3.954, 5.896], [5.776, 3.847, 7.944], [0.394, 7.495, 5.798], [2.238, 0.575, 7.152], [6.264, 9.827, 5.284], [5.713, 10.209, 11.269], [7.304, 8.705, 5.911], [3.186, 1.578, 10.989], [0.817, 6.016, 9.148], [10.393, 6.479, 13.177], [8.879, 0.106, 9.607], [6.418, 5.784, 9.883], [3.51, 7.792, 10.722], [2.672, 4.658, 10.698], [7.601, 5.665, 5.994], [6.919, 4.729, 8.748], [8.71, 0.53, 11.176], [5.292, 9.184, 12.429], [7.612, 5.646, 7.616], [3.853, 5.357, 9.804], [9.173, 5.46, 5.547], [9.978, 10.369, 11.99], [2.057, 3.175, 7.535], [10.387, 9.056, 5.954], [0.854, 9.747, 9.859], [5.102, 0.3, 5.94], [6.877, 5.894, 11.434], [5.566, 8.991, 8.29], [1.37, 4.582, 9.755], [0.978, 9.956, 11.462], [8.412, 3.634, 11.073], [7.103, 7.134, 5.457], [5.701, 6.526, 12.333], [1.957, 2.213, 5.121], [9.792, 6.168, 11.775], [1.336, 4.87, 5.637], [5.728, 9.533, 9.804], [8.225, 6.735, 11.618], [3.089, 3.206, 11.36], [0.006, 6.72, 10.358], [2.946, 1.545, 9.41], [7.232, 0.107, 11.65], [4.867, 2.915, 19.462], [9.98, 9.395, 19.256], [6.765, 6.856, 19.334], [1.336, 7.21, 23.384], [6.657, 0.825, 15.738], [6.508, 4.111, 19.198], [8.335, 5.844, 24.86], [10.086, 4.545, 24.489], [4.838, 1.961, 23.387], [4.838, 5.841, 24.856], [10.048, 5.545, 20.766], [6.827, 9.32, 19.257], [10.093, 0.397, 20.741], [8.4, 8.217, 19.802], [6.584, 9.794, 24.486], [6.588, 4.548, 24.487], [8.034, 2.748, 17.378], [6.561, 0.223, 20.78], [6.584, 8.321, 23.094], [1.494, 9.654, 20.788], [1.335, 1.959, 23.389], [1.306, 6.918, 21.226], [1.334, 8.65, 24.91], [8.334, 0.592, 24.864], [5.077, 8.093, 19.308], [1.212, 8.199, 19.483], [10.084, 9.795, 24.487], [3.087, 3.07, 23.103], [10.086, 3.071, 23.101], [8.333, 8.65, 24.906], [4.839, 3.401, 24.914], [3.075, 7.172, 19.295], [8.335, 4.4, 20.947], [4.875, 6.933, 21.163], [4.769, 4.411, 20.961], [4.832, 0.592, 24.859], [10.086, 8.321, 23.097], [3.086, 8.322, 23.097], [3.127, 4.198, 19.089], [8.335, 7.209, 23.382], [3.132, 5.657, 20.724], [3.252, 1.355, 19.045], [4.835, 7.209, 23.383], [3.087, 4.545, 24.489], [6.555, 1.603, 19.379], [1.336, 5.84, 24.858], [4.769, 1.722, 21.235], [6.555, 5.462, 20.768], [5.81, 7.734, 14.662], [1.337, 4.446, 20.744], [3.12, 0.206, 17.31], [8.361, 9.673, 21.197], [8.337, 3.402, 24.914], [8.409, 6.904, 21.316], [10.083, 5.792, 22.902], [8.338, 1.689, 21.247], [8.336, 1.958, 23.389], [1.335, 1.644, 21.244], [1.335, 3.399, 24.917], [3.078, 0.543, 22.903], [4.931, 2.519, 17.318], [3.086, 5.794, 22.903], [10.081, 0.543, 22.904], [3.068, 0.448, 20.854], [4.835, 8.649, 24.91], [6.583, 0.543, 22.903], [8.265, 2.877, 19.495], [4.763, 9.817, 18.024], [1.333, 0.59, 24.861], [6.587, 5.793, 22.9], [6.588, 3.072, 23.1], [3.084, 9.796, 24.488], [2.441, 6.899, 16.096], [9.517, 0.124, 16.494], [10.088, 2.749, 15.066], [5.087, 7.462, 17.274], [1.267, 3.314, 19.079], [1.335, 3.06, 15.433], [10.002, 4.207, 19.092], [1.244, 4.081, 17.054], [4.687, 9.658, 20.695], [1.905, 9.304, 17.873], [8.872, 5.649, 15.683], [4.612, 4.123, 13.702], [6.53, 2.574, 16.278], [1.89, 1.418, 16.204], [10.071, 6.904, 19.23], [3.983, 9.736, 15.636], [9.864, 1.598, 19.187], [5.627, 9.028, 16.32]]}, "structure_after_r2SCAN": {"cell_angstrom": [10.5, 10.5, 30.0], "elements": "O O O O O O O O O O Si O O Si O Si O Si Si Si O O Si O Si Si O O O O O O O O O Si Si Si Si O O O O Si Si Si Si O O O O O O Si O Si Si Si O Si Si O O O Si O O O O O O O Hf O O Hf O O O Hf Hf O Hf O Hf Hf Hf Hf O Hf O O Hf O O O Hf Hf Hf O O O O O O O O O O O O Hf Hf O Hf Hf O O O Hf O O Hf O O O O O Hf O O O O O O Hf O O Hf O O O O Hf Cs Cs O O Te Te O O O O Cs Cs Te O O O O Te", "tags": "000000101001100110010111001110000001011111110011010100101011101010111111111211222211112211212122112222211112221211221211111121212122122122112222111111111111111111", "positions_angstrom": [[5.554, 1.892, 6.06], [6.562, 4.452, 5.551], [10.26, 9.547, 7.497], [0.335, 1.472, 8.616], [4.855, 10.169, 7.424], [3.696, 0.195, 5.083], [9.691, 4.548, 11.423], [0.95, 10.071, 5.17], [1.518, 8.606, 12.16], [6.982, 8.707, 7.525], [5.445, 3.518, 6.354], [3.552, 7.481, 13.358], [4.69, 1.001, 11.311], [2.313, 3.588, 5.987], [0.058, 5.784, 7.762], [3.603, 6.924, 9.346], [2.39, 5.741, 11.909], [0.138, 5.9, 6.148], [1.889, 1.726, 8.219], [5.153, 7.806, 13.219], [4.656, 7.613, 8.329], [2.132, 6.9, 8.674], [2.591, 7.387, 12.046], [7.962, 3.724, 9.486], [2.177, 0.62, 5.543], [10.296, 10.442, 8.825], [7.164, 4.338, 11.892], [2.057, 0.698, 11.734], [8.759, 2.129, 11.417], [8.821, 9.131, 5.466], [3.919, 3.954, 5.896], [5.776, 3.847, 7.944], [0.394, 7.495, 5.798], [2.238, 0.575, 7.152], [6.264, 9.827, 5.284], [5.724, 10.212, 11.265], [7.304, 8.705, 5.911], [3.2, 1.579, 10.981], [0.844, 6.006, 9.136], [10.486, 6.488, 13.132], [8.878, 0.108, 9.598], [6.438, 5.793, 9.879], [3.475, 7.786, 10.719], [2.693, 4.657, 10.712], [7.601, 5.665, 5.994], [6.919, 4.729, 8.748], [8.716, 0.537, 11.168], [5.284, 9.187, 12.411], [7.612, 5.646, 7.616], [3.869, 5.359, 9.812], [9.173, 5.46, 5.547], [9.99, 10.384, 11.971], [2.057, 3.175, 7.535], [10.387, 9.056, 5.954], [0.864, 9.748, 9.85], [5.102, 0.3, 5.94], [6.909, 5.917, 11.428], [5.566, 8.991, 8.29], [1.399, 4.579, 9.753], [0.991, 9.961, 11.455], [8.432, 3.644, 11.053], [7.103, 7.134, 5.457], [5.726, 6.547, 12.316], [1.957, 2.213, 5.121], [9.829, 6.173, 11.758], [1.336, 4.87, 5.637], [5.744, 9.531, 9.799], [8.265, 6.742, 11.609], [3.115, 3.2, 11.362], [0.037, 6.724, 10.336], [2.948, 1.549, 9.404], [7.241, 0.113, 11.649], [5.116, 2.902, 19.476], [10.227, 9.37, 19.3], [7.009, 6.839, 19.367], [1.581, 7.17, 23.408], [6.825, 0.942, 15.725], [6.751, 4.095, 19.225], [8.581, 5.804, 24.884], [10.332, 4.505, 24.513], [5.084, 1.921, 23.411], [5.084, 5.802, 24.88], [10.293, 5.518, 20.791], [7.074, 9.313, 19.271], [10.337, 0.368, 20.766], [8.637, 8.203, 19.84], [6.83, 9.754, 24.51], [6.834, 4.508, 24.511], [8.28, 2.772, 17.4], [6.806, 0.207, 20.8], [6.83, 8.281, 23.118], [1.766, 9.623, 20.782], [1.58, 1.919, 23.412], [1.545, 6.886, 21.237], [1.58, 8.61, 24.933], [8.579, 0.552, 24.887], [5.328, 8.07, 19.33], [1.449, 8.164, 19.505], [10.329, 9.756, 24.511], [3.332, 3.031, 23.126], [10.332, 3.031, 23.125], [8.578, 8.611, 24.93], [5.085, 3.361, 24.937], [3.328, 7.15, 19.316], [8.587, 4.369, 20.959], [5.12, 6.902, 21.183], [5.005, 4.386, 20.976], [5.078, 0.552, 24.883], [10.332, 8.281, 23.121], [3.331, 8.282, 23.121], [3.341, 4.189, 19.113], [8.581, 7.169, 23.406], [3.374, 5.638, 20.754], [3.504, 1.294, 19.042], [5.08, 7.17, 23.406], [3.332, 4.505, 24.513], [6.795, 1.586, 19.385], [1.582, 5.8, 24.881], [5.017, 1.694, 21.248], [6.799, 5.438, 20.798], [5.849, 7.74, 14.64], [1.58, 4.4, 20.801], [3.304, 0.126, 17.33], [8.599, 9.64, 21.232], [8.582, 3.362, 24.937], [8.657, 6.868, 21.334], [10.329, 5.752, 22.925], [8.565, 1.654, 21.265], [8.582, 1.919, 23.413], [1.578, 1.618, 21.249], [1.581, 3.359, 24.94], [3.324, 0.503, 22.926], [5.165, 2.616, 17.34], [3.331, 5.754, 22.926], [10.327, 0.503, 22.928], [3.324, 0.423, 20.881], [5.081, 8.61, 24.934], [6.828, 0.503, 22.926], [8.501, 2.85, 19.522], [4.987, 9.769, 18.013], [1.578, 0.551, 24.885], [6.833, 5.753, 22.923], [6.834, 3.032, 23.124], [3.33, 9.757, 24.511], [2.799, 6.725, 16.234], [9.674, 0.129, 16.547], [10.339, 2.741, 15.098], [5.381, 7.444, 17.275], [1.526, 3.274, 19.14], [1.588, 2.989, 15.457], [10.284, 4.186, 19.108], [1.516, 4.028, 17.04], [4.929, 9.63, 20.696], [2.105, 9.209, 17.848], [9.277, 5.537, 16.027], [4.791, 4.048, 13.668], [6.76, 2.665, 16.316], [2.069, 1.349, 16.247], [10.308, 6.875, 19.239], [4.176, 9.715, 15.646], [10.078, 1.56, 19.211], [5.824, 9.017, 16.309]]}, "run_times": ["melt and quench of 2 cells with the learned potential PET-MAD, 64 runs (162 atoms): 2,031 to 5,428 s each on 4 vCPUs (AMD EPYC, Intel Xeon).", "r²SCAN relaxation, 127 runs (162 atoms): 138 to 1,164 s each on 16 vCPUs (AMD EPYC, Intel Xeon).", "HSE06 single point, 4 runs (162 atoms): 661 to 1,314 s each on 16 vCPUs (AMD EPYC, Intel Xeon)."]}